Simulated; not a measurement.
{"guest": "B", "face": "TiSi(210)", "about": "B in place of Ti, from the face inwards. That bears on whether it gathers at the face of a growing film of TiSi, or is buried in it. The face was cut from the crystal with a = 6.52, b = 3.63, c = 4.99 Å, with Si and Ti outermost.", "method": "Plane-wave PAW DFT in VASP 6.6.1, with its usual datasets at 450 eV. rev-vdW-DF2 made the structures, from the proposals of the learned potential PET-MAD. RPBE, BEEF-vdW and r²SCAN+rVV10 are single points on those, with all lengths scaled to each one's own lattice. The face is an ideal one, in a small cell with no other defect, and energies are electronic unless they say otherwise. The slab is Ti40Si40, 10.6 Å thick with its lowest 24 atoms held, in a cell of 0.97 nm² by 24 Å. Its k-mesh is 2×2 shifted for structures and 3×4 shifted for energies, which are extrapolated from a Gaussian smearing of 0.2 eV, and have a dipole correction. The slab's runs have no spin, and each state was tested for a magnet from one start in rev-vdW-DF2. Against rev-vdW-DF2's, lengths are +1.0% in RPBE, +0.1% in BEEF-vdW, -0.2% in r²SCAN+rVV10. The guest is counted from BH3 less 3/2 H2, in the gas, and the atom that it replaces from solid Ti, which needn't be in equilibrium with this compound.", "search": "One Ti atom was replaced in each of 4 of its planes. At each site, PET-MAD relaxed 32 starts up to 1.5 Å off the site, and DFT the lowest one or two that stayed within 2.4 Å of it and left the other atoms on theirs. Any structure in which whole planes of the film had slid was set aside, even if lower, since these values are for the unfaulted film. The guest may be lower between the atoms, on top of the face, or where a neighbour has filled the site, none of which is sought here, and nor is any barrier.", "known_errors": ["Our check against measurements, mostly quoted ones, had only lone atoms in pure metals, with no halogen and only two on a lattice site. It added the interstitials' zero-point energies. For the deepest H's energy against the enthalpy of solution in the bulk, in 14 cases (H), rev-vdW-DF2 was off by a mean 0.11 eV (24% of their mean size), and by 21% in the changes between them, which met our mark. The first figure is 42% in RPBE, 52% in BEEF-vdW and 23% in r²SCAN+rVV10. For the face's state against the deepest, beside the enthalpy of segregation, in 15 cases (C, S, Si and H), rev-vdW-DF2 was off by a mean 0.29 eV (23% of their mean size), and by 56% in the changes between them, which missed our mark. The first figure is 25% in RPBE, 25% in BEEF-vdW and 30% in r²SCAN+rVV10. Those on a lattice site were off by 0.70 eV (50%) and 0.75 eV (79%), against measurements that we had marked beforehand as weak.", "In random samples, the differences between a case's states and tops moved by a mean 0.01 eV (1% of their mean size) and at most 0.10 eV, in 174 cases, with two more k-points each way in rev-vdW-DF2. Lone atoms' formation energies then moved by a mean 0.01 eV (1% of their mean size) and at most 0.14 eV, in 171 cases. The Bader charges' grid wasn't tested.", "Our DFT code, a second code with its own datasets, differed on the energies between states and tops by a mean 0.02 eV (1% of their mean size) and at most 0.14 eV, in 122 cases, and in r²SCAN+rVV10 by a mean 0.02 eV (1% of their mean size) and at most 0.15 eV, in 122 cases. It didn't repeat the formation energies.", "On lattice sites, a larger slab moved those differences in rev-vdW-DF2 by a mean 0.11 eV (13% of their mean size) and at most 0.53 eV, in 18 cases, and the formation energies by a mean 0.09 eV (5% of their mean size) and at most 0.59 eV, in 20 cases.", "Between the atoms, a larger slab moved those differences in rev-vdW-DF2 by a mean 0.08 eV (4% of their mean size) and at most 0.37 eV, in 9 cases, and the formation energies by a mean 0.05 eV (4% of their mean size) and at most 0.20 eV, in 9 cases.", "With three times the starts, on the same potential, 1 of 119 states and 1 of 15 tops were new or over 0.05 eV lower."], "sites": [{"site_under_the_outermost_atoms_Å": 0.4, "the_guest_lies": "beside or over the vacancy, rather than in it", "formation_energy_eV": {"rev-vdW-DF2": 1.23, "RPBE": 1.59, "BEEF-vdW": 1.5, "r²SCAN+rVV10": 1.58, "range": "0.36 eV, 24% of their mean size", "signs": "agree"}, "energy_over_that_at_5.1_Å_eV": {"rev-vdW-DF2": -1.43, "RPBE": -1.32, "BEEF-vdW": -1.44, "r²SCAN+rVV10": -1.49, "range": "0.17 eV, 12% of their mean size", "signs": "agree"}, "in_rev-vdW-DF2": {"move_off_the_site_Å": 1.34, "height_over_the_clean_face's_outermost_atoms_Å": -1.19, "nearest_neighbours_Å": {"Si": [2.13, 2.18, 2.23], "Ti": [2.19, 2.36, 2.38]}, "bader_charge_e": -1.21, "largest_move_of_a_film_atom_Å": 0.32, "it_and_its_neighbours_Å": "B 0.00 0.00 -1.19; Si -0.53 -1.74 -0.09; Si -0.45 2.08 -0.69; Ti -2.16 0.12 -0.90; Si 1.89 -0.45 -2.28; Ti 0.23 1.29 -3.16; Ti -0.38 -1.78 -2.72"}}, {"site_under_the_outermost_atoms_Å": 0.8, "the_guest_lies": "beside or over the vacancy, rather than in it", "formation_energy_eV": {"rev-vdW-DF2": 1.99, "RPBE": 2.31, "BEEF-vdW": 2.23, "r²SCAN+rVV10": 2.4, "range": "0.41 eV, 18% of their mean size", "signs": "agree"}, "energy_over_that_at_5.1_Å_eV": {"rev-vdW-DF2": -0.67, "RPBE": -0.6, "BEEF-vdW": -0.71, "r²SCAN+rVV10": -0.68, "range": "0.11 eV, 17% of their mean size", "signs": "agree"}, "in_rev-vdW-DF2": {"move_off_the_site_Å": 1.44, "height_over_the_clean_face's_outermost_atoms_Å": -1.48, "nearest_neighbours_Å": {"Si": [2.11, 2.12, 2.19], "Ti": [2.19, 2.34, 2.37]}, "bader_charge_e": -1.31, "largest_move_of_a_film_atom_Å": 0.32, "it_and_its_neighbours_Å": "B 0.00 0.00 -1.48; Si 1.68 -1.02 -0.70; Si -0.70 -1.04 -3.19; Ti 1.26 1.47 -0.46; Si -1.30 1.10 -0.10; Ti 1.56 0.28 -3.20; Ti -1.34 1.53 -2.70"}}, {"site_under_the_outermost_atoms_Å": 3.1, "the_guest_lies": "beside or over the vacancy, rather than in it", "formation_energy_eV": {"rev-vdW-DF2": 3.31, "RPBE": 3.54, "BEEF-vdW": 3.59, "r²SCAN+rVV10": 3.8, "range": "0.49 eV, 14% of their mean size", "signs": "agree"}, "energy_over_that_at_5.1_Å_eV": {"rev-vdW-DF2": 0.64, "RPBE": 0.63, "BEEF-vdW": 0.65, "r²SCAN+rVV10": 0.72, "range": "0.09 eV, 14% of their mean size", "signs": "agree"}, "in_rev-vdW-DF2": {"move_off_the_site_Å": 1.04, "height_over_the_clean_face's_outermost_atoms_Å": -3.46, "nearest_neighbours_Å": {"Si": [1.96, 2.07, 2.35, 2.39], "Ti": [2.35, 2.36]}, "bader_charge_e": -1.46, "largest_move_of_a_film_atom_Å": 1.05, "it_and_its_neighbours_Å": "B 0.00 0.00 -3.46; Si -0.34 1.75 -2.63; Si -0.91 -1.82 -3.07; Si -1.73 -0.50 -4.97; Ti -0.15 1.61 -5.17; Ti 0.04 -0.09 -1.11; Si 0.57 -0.93 -5.59"}}, {"site_under_the_outermost_atoms_Å": 5.1, "the_guest_lies": "beside or over the vacancy, rather than in it", "formation_energy_eV": {"rev-vdW-DF2": 2.67, "RPBE": 2.91, "BEEF-vdW": 2.94, "r²SCAN+rVV10": 3.07, "range": "0.40 eV, 14% of their mean size", "signs": "agree"}, "in_rev-vdW-DF2": {"move_off_the_site_Å": 1.71, "height_over_the_clean_face's_outermost_atoms_Å": -4.24, "nearest_neighbours_Å": {"Si": [2.07, 2.08, 2.22], "Ti": [2.23, 2.3, 2.3]}, "bader_charge_e": -1.42, "largest_move_of_a_film_atom_Å": 0.28, "it_and_its_neighbours_Å": "B 0.00 0.00 -4.24; Si 1.34 -0.05 -2.66; Si -0.06 -1.94 -4.98; Si 0.02 1.71 -5.65; Ti -1.74 -0.17 -5.61; Ti -1.02 -1.23 -2.58; Ti -0.35 1.97 -3.09"}}], "doubts": ["Some of these results are doubtful; see the notes after them."], "notes_on_the_results": {"doubts": ["The state at 3.1 Å isn't the lowest that was found. A structure with the guest over 2.4 Å from the site lies 0.83 eV lower, in rev-vdW-DF2 on the structures' mesh, and such structures weren't sought for themselves."]}, "run_times": ["rev-vdW-DF2 single points on a crystal at several volumes in VASP, 2 runs (2 to 8 atoms): 539 to 549 s each on 16 vCPUs (AMD EPYC, Intel Xeon).", "RPBE single points on a crystal at several volumes in VASP, 2 runs (2 to 8 atoms): 63 to 211 s each on 16 vCPUs (AMD EPYC, Intel Xeon).", "BEEF-vdW single points on a crystal at several volumes in VASP, 2 runs (2 to 8 atoms): 542 to 566 s each on 16 vCPUs (AMD EPYC, Intel Xeon).", "r²SCAN+rVV10 single points on a crystal at several volumes in VASP, 2 runs (2 to 8 atoms): 160 to 863 s each on 16 vCPUs (AMD EPYC).", "a search with the learned potential PET-MAD, 5 runs (80 atoms): 55 to 98 s each on 16 vCPUs (AMD EPYC, Intel Xeon).", "rev-vdW-DF2 relaxation of a slab in VASP, with the learned potential PET-MAD choosing the steps, 10 runs (80 atoms): 752 to 3,132 s each on 16 vCPUs (AMD EPYC, Intel Xeon).", "rev-vdW-DF2 single point on a slab in VASP, with Bader's charges by critic2, 6 runs (80 atoms): 1,022 to 4,116 s each on 16 vCPUs (AMD EPYC, Intel Xeon).", "RPBE, BEEF-vdW and r²SCAN+rVV10 single points on a slab in VASP, 5 runs (80 atoms): 6,242 to 9,871 s each on 16 vCPUs (AMD EPYC, Intel Xeon).", "rev-vdW-DF2 test for spin in VASP, 5 runs (80 atoms): 1,394 to 7,399 s each on 16 vCPUs (AMD EPYC, Intel Xeon).", "rev-vdW-DF2 relaxation of a molecule, and its single points in four functionals, in VASP, 2 runs (2 to 4 atoms): 132 to 462 s each on 16 vCPUs (AMD EPYC)."]}